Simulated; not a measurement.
{"formula": "Ni5Cu6", "space_group": "C2/m", "property": "orbital make-up of the electronic states", "method": {"name": "r²SCAN, with Löwdin's projections of the states", "program": "our DFT code", "known_error": "In our tests on 61 crystals, our DFT code and VASP agreed within 0.05 eV on a centre and 1 point on a share nine times in ten, but another choice of orbitals often changes a share by 10 to 60% of itself, and typically moves a centre by 0.1 eV, or by 0.3 for an early metal's d and 0.7 for a metal's p."}, "notes": ["Our DFT code projects the states on free atoms' orbitals, made orthogonal by Löwdin's method, and our own script averages over energy, so counts and shares are approximate.", "A shell's centre is the mean energy of the middle 80% of its filled states, over all its element's atoms, and its marks are the means around their 10% and 90% points. Its count includes its share of the bonds, so a formally empty shell has one too.", "Energies are from the Fermi level, and states are counted down to −12 eV. A shell may have gaps between its marks, so its centre is a mean and needn't be a level. Weight in a distant band can pull a mark far out, and the centre too.", "Densities of states are of both spins, and are converged to about 5%, except beside narrow peaks and in dips. Those at the Fermi level are averaged over about 0.1 eV, so beside a steep edge they take in its tail.", "The rest of the states lies in shells that aren't named, such as most elements' outer s, or in no orbital, as between the atoms. Most metals' empty p shells aren't projected on, so their neighbours' counts and shares take in part of that weight."], "caution": "The crystal's structure or ground state is in some doubt; see the notes after the results.", "values": {"filled_shells": {"Ni 3d": {"electrons_per_atom": 8.9, "centre_eV": -1.7, "lower_mark_eV": -3.9, "upper_mark_eV": -0.4}, "Cu 3d": {"electrons_per_atom": 9.8, "centre_eV": -2.97, "lower_mark_eV": -4.5, "upper_mark_eV": -1.3}}, "states_at_the_fermi_level_per_eV_per_atom": 0.82, "mean_states_per_eV_per_atom_in_ranges_from_the_fermi_level": {"−1.5 to 0 eV": 1.85, "−0.3 to 0 eV": 1.01, "0 to 0.3 eV": 0.61, "0 to 1.5 eV": 0.39}, "shares_at_the_fermi_level_percent": {"Ni 3d": 75, "Cu 3d": 12, "the rest": 13}, "states_at_the_fermi_level_per_eV_per_atom_of_its_element": {"Ni 3d": 1.35, "Cu 3d": 0.18}}, "structure": {"cell": {"a": 12.727, "b": 3.521, "c": 5.571, "beta": 105.36}, "sites": [["Ni", "2a", 0, 0, 0], ["Ni", "4i", 0.2716, 0, 0.3701], ["Ni", "4i", 0.3631, 0, 0.8143], ["Cu", "4i", 0.0909, 0, 0.4527], ["Cu", "4i", 0.1824, 0, 0.9109], ["Cu", "4i", 0.4536, 0, 0.2689]], "relaxed_in": "r²SCAN", "starting_structure": "a calculated one from the Alexandria database"}, "ground_state": {"method": "r²SCAN", "program": "our DFT code", "energy_above_hull_meV_per_atom": 50, "magnetic_order": "ferromagnetic", "kind_of_order_is_decided_in_this_method": false}, "notes_on_the_results": {"notes": ["Within 1.5 eV of the Fermi level the density of states, per eV and atom and averaged over about 0.1 eV, is highest (2.61) at −0.80 eV. Within 1.5 eV of the Fermi level it is lowest (0.28) at the upper end of that range.", "The remaining notes are on the crystal's structure and ground state.", "The magnetic order is undecided, since the lowest states are too close to rank with confidence. DFT often gives a metal weak moments that the real one lacks, so this one's may not be real."]}, "run_times": {"this_property": ["Our DFT code, r²SCAN single point with density of states (11 atoms, 847 k-points, 4,332-point k-mesh for the density of states, spin-polarised): 3.8 min on 16 vCPUs (AMD EPYC)."]}}